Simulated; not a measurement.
{"material": "amorphous Sb₂₂Te₄₀Se₃₈", "family": "infrared chalcogenide glasses", "design": {"base": "Sb", "second": "Se", "second_percent": 38, "third": "Te", "third_percent": 40, "fourth": null, "fourth_percent": 0}, "nominal_atomic_percent": {"Sb": 22.0, "Se": 38.0, "Te": 40.0}, "method": "One cell of this glass, which learned potentials quenched from the melt and DFT then relaxed. One cell's values scatter about the glass's. The melts were cooled under a load, which was chosen to bring six trial glasses near their measured densities. So fast a quench leaves more disorder than a real glass has, and the composition may really crystallise or unmix. VASP then calculated the cells in r²SCAN+rVV10 at one k-point, without spin. A learned potential proposes how the ions follow a strain or a field, and directions in which it slides are pinned. That can leave one cell's modulus a fifth too high. The moduli are Voigt's averages, an upper bound. Neighbours are counted within 0.4 Å of the sum of their covalent radii but not across four-membered rings, and their means are over the atoms. The mean bond length averages each kind of bond's median. The formation energy is from the elements' crystals and molecules, with no correction. The electrons' responses are plain r²SCAN's. The spectrum is of independent electrons on a finer mesh, with the empty bands raised by HSE06's shift. Tauc's line is fitted where α is 100,000 to 400,000 per cm. The index is at 1550 nm, from that spectrum alone. The index leaves out the defects' absorption, below the Tauc gap or under 0.25 eV in r²SCAN. A nearly gapless cell's index can be a fifth from the others'.", "check_against_measurements": {"summary": "Against measurements on chalcogenide films and glasses, this method's mean error, and its root-mean-square error in a change, were: density 3% low and 4% (32 cases, and 1 with no value); Young's modulus 14% low and 20% (32 cases); index 7% high and 11% (18 cases); dielectric constant κ 4% high and 24% (8 cases, and 2 with no value); Tauc gap 22% low and 29% (27 cases). Over amorphous materials of all sorts, they were 1% high and 2% for 50 bond lengths, and 1% high and 13% for 53 coordination numbers. Between like materials the Tauc gap did no better than predicting no change. There were too few cases to judge dielectric constant κ. No formation energy or thermal conductivity was compared.", "properties": {"density": {"bar": "met", "least_change_taken_as_resolved": "10%"}, "Young's modulus": {"bar": "missed, with an error in a change of 20%, against a bar of 13% and 44% for predicting no change", "least_change_taken_as_resolved": "22%"}, "refractive index": {"bar": "missed, with an error in a change of 11%, against a bar of 3.5% and 22% for predicting no change", "least_change_taken_as_resolved": "13%"}, "mean bond length": {"bar": "missed, with an error in a change of 2.7% among films, against a bar of 2% and 22% for predicting no change", "least_change_taken_as_resolved": "4%"}, "mean coordination number": {"bar": "missed, with an error in a change of 13% (15% among films), against a bar of 10% and 69% for predicting no change", "least_change_taken_as_resolved": "17%"}}, "failed": {"Tauc gap, between like materials": "an error in a change of 29%, against a bar of 9% and 24% for predicting no change"}}, "atoms_in_the_cell": {"Sb": 22, "Se": 38, "Te": 40}, "density_g_per_cm3": 5.447, "youngs_modulus_gpa": 21.063, "mean_coordination": 2.34, "mean_bond_length_angstrom": 2.705, "formation_energy_ev_per_atom": -0.033, "bulk_modulus_gpa": 15.891, "shear_modulus_gpa": 8.234, "failures": [], "structure_from_the_learned_potential": {"cubic_cell_side_angstrom": 14.745, "positions_angstrom": {"Sb": [[14.477, 4.763, 5.728], [9.639, 7.75, 9.306], [3.276, 13.026, 9.675], [13.196, 0.511, 9.646], [1.621, 9.395, 12.359], [5.467, 1.582, 9.119], [11.886, 10.268, 12.293], [7.512, 11.678, 2.553], [0.766, 12.941, 3.082], [3.146, 0.936, 12.527], [6.159, 8.849, 5.382], [1.04, 4.605, 13.248], [9.118, 2.838, 3.456], [11.197, 11.401, 8.555], [3.691, 2.995, 5.432], [2.582, 1.28, 2.144], [7.446, 1.032, 12.756], [7.42, 12.552, 9.365], [9.622, 1.222, 8.989], [3.463, 9.381, 8.346], [14.28, 3.844, 2.016], [12.784, 1.941, 13.616]], "Se": [[14.529, 13.783, 5.422], [8.264, 8.075, 2.686], [7.301, 10.988, 12.624], [11.595, 9.038, 7.429], [1.74, 13.639, 11.694], [1.27, 12.152, 8.27], [11.493, 2.27, 10.529], [0.554, 2.752, 4.202], [3.729, 6.651, 5.962], [13.207, 4.534, 13.741], [10.707, 2.949, 5.441], [6.684, 14.421, 7.735], [3.236, 13.781, 3.518], [4.761, 2.438, 3.039], [12.899, 5.617, 8.258], [3.116, 14.474, 0.09], [0.542, 6.718, 4.123], [5.757, 2.42, 14.253], [9.254, 13.961, 10.624], [13.736, 1.413, 1.267], [9.861, 10.413, 10.642], [2.895, 1.132, 8.674], [8.887, 11.528, 7.399], [14.372, 2.134, 7.889], [8.602, 7.986, 5.857], [3.467, 7.46, 0.834], [1.236, 10.506, 4.016], [7.773, 2.735, 10.867], [4.018, 10.523, 10.594], [5.951, 2.928, 6.872], [1.919, 4.016, 0.908], [6.028, 9.06, 7.987], [11.602, 14.584, 7.738], [5.576, 14.239, 11.607], [7.35, 4.732, 4.134], [10.81, 13.545, 1.336], [2.815, 6.134, 3.862], [0.737, 2.17, 12.302]], "Te": [[11.753, 7.246, 11.268], [6.237, 11.659, 5.156], [5.292, 10.415, 1.312], [7.529, 6.937, 11.32], [1.52, 7.268, 10.468], [14.41, 7.914, 13.817], [2.122, 5.194, 7.587], [4.964, 4.73, 13.338], [2.977, 0.301, 6.117], [11.873, 13.24, 12.391], [11.202, 0.412, 3.33], [7.395, 8.436, 0.254], [14.195, 12.77, 13.902], [11.595, 5.526, 4.501], [13.93, 8.288, 9.141], [0.314, 9.283, 1.516], [5.6, 6.24, 1.475], [2.023, 11.229, 0.542], [9.089, 10.794, 14.492], [7.015, 0.458, 4.346], [10.73, 4.531, 1.835], [10.031, 2.559, 14.467], [9.046, 4.609, 12.596], [7.449, 5.697, 6.514], [4.026, 4.124, 10.734], [14.023, 10.812, 10.468], [10.142, 7.022, 13.658], [4.07, 7.993, 13.129], [6.819, 14.274, 1.733], [14.074, 9.808, 5.741], [12.626, 12.116, 5.28], [10.397, 9.55, 2.816], [9.783, 5.085, 8.025], [5.405, 6.283, 9.539], [14.591, 4.137, 9.424], [12.346, 7.605, 2.548], [3.34, 11.747, 6.687], [5.443, 12.312, 13.79], [9.396, 13.933, 5.073], [12.709, 11.796, 1.361]]}}, "structure_relaxed_by_dft": {"cubic_cell_side_angstrom": 14.869, "positions_angstrom": {"Sb": [[14.576, 4.782, 5.722], [9.837, 7.619, 9.646], [3.323, 12.992, 9.649], [13.354, 0.444, 9.526], [1.993, 9.762, 12.69], [5.665, 1.526, 9.044], [11.842, 10.545, 12.489], [7.626, 11.908, 2.62], [0.813, 12.926, 3.273], [3.219, 0.851, 12.593], [6.357, 8.741, 5.385], [1.185, 4.267, 13.314], [8.677, 2.863, 3.356], [11.321, 11.57, 8.592], [3.681, 2.921, 5.577], [2.513, 1.186, 2.176], [7.614, 0.996, 12.895], [7.517, 12.579, 9.356], [9.741, 1.269, 9.078], [3.652, 9.242, 8.361], [14.54, 3.915, 2.025], [12.87, 1.928, 13.91]], "Se": [[14.606, 13.773, 5.495], [8.356, 8.296, 2.673], [7.424, 11.206, 12.704], [11.742, 9.205, 7.38], [1.942, 13.553, 11.765], [1.283, 11.975, 8.367], [11.685, 2.156, 10.592], [0.595, 2.778, 4.251], [3.62, 6.763, 6.002], [13.513, 4.504, 13.901], [10.293, 2.889, 5.38], [6.478, 14.278, 7.69], [3.224, 13.814, 3.608], [4.632, 2.457, 3.127], [12.909, 5.64, 8.366], [3.11, 14.579, 0.061], [0.482, 6.726, 4.06], [5.778, 2.363, 14.293], [9.236, 14.107, 10.649], [13.852, 1.478, 1.425], [9.981, 10.51, 10.643], [3.06, 1.385, 8.725], [9.011, 11.625, 7.402], [14.57, 2.181, 7.905], [8.793, 7.849, 5.887], [3.638, 7.617, 0.702], [1.332, 10.409, 3.964], [8.041, 2.797, 11.131], [4.26, 10.623, 10.521], [6.08, 2.849, 6.801], [2.08, 3.896, 0.903], [6.207, 9.2, 7.954], [11.622, 14.753, 7.697], [5.711, 14.356, 11.712], [7.116, 4.854, 4.061], [10.712, 13.893, 1.181], [2.776, 6.201, 3.887], [0.689, 1.862, 12.471]], "Te": [[11.848, 7.405, 11.685], [6.181, 11.594, 5.099], [5.478, 10.549, 1.296], [7.629, 7.016, 11.413], [1.017, 7.045, 11.089], [0.146, 7.81, 13.704], [1.875, 5.501, 7.701], [5.131, 4.686, 13.361], [3.01, 0.272, 6.331], [11.909, 13.479, 12.247], [11.123, 0.463, 3.271], [7.498, 8.715, 0.202], [14.129, 13.297, 13.941], [11.407, 5.214, 4.702], [13.942, 8.411, 9.524], [0.208, 9.68, 1.621], [5.77, 6.447, 1.393], [2.11, 11.23, 0.328], [9.2, 11.112, 14.573], [6.986, 0.646, 4.301], [11.111, 5.492, 1.787], [10.222, 2.741, 0.055], [9.225, 4.562, 13.029], [7.5, 5.68, 6.461], [4.156, 4.253, 10.775], [14.069, 10.929, 10.68], [10.296, 7.109, 14.167], [4.296, 8.104, 13.113], [6.645, 14.397, 1.702], [13.849, 9.794, 5.875], [12.648, 12.18, 5.104], [10.384, 9.815, 2.978], [10.433, 5.0, 8.422], [5.651, 6.354, 9.527], [14.659, 4.107, 9.563], [12.365, 7.782, 2.957], [3.104, 11.416, 6.544], [5.531, 12.548, 13.845], [9.343, 14.092, 5.036], [12.638, 12.16, 1.126]]}}, "run_times": ["melt and quench on a learned NEP in LAMMPS, and an anneal on PET-MAD-S 1.6, 6 runs (100 atoms): 1,039 to 1,107 s each on 4 vCPUs (AMD EPYC).", "r²SCAN+rVV10 relaxation in VASP, 6 runs (100 atoms): 1,334 to 6,611 s each on 16 vCPUs (AMD EPYC, Intel Xeon).", "r²SCAN response to a field in VASP, with no result, 3 runs: 64 to 130 s each on 16 vCPUs (AMD EPYC, Intel Xeon).", "r²SCAN+rVV10 elastic constants in VASP, 6 runs (100 atoms): 1,059 to 1,464 s each on 16 vCPUs (AMD EPYC, Intel Xeon).", "HSE06 levels in VASP, 4 runs (100 atoms): 194 to 260 s each on 16 vCPUs (AMD EPYC, Intel Xeon).", "r²SCAN optical spectrum in VASP, 4 runs (100 atoms): 485 to 834 s each on 16 vCPUs (AMD EPYC, Intel Xeon).", "r²SCAN response to a field in VASP (100 atoms): 5,570 s on 16 vCPUs (AMD EPYC).", "r²SCAN+rVV10 force constants in VASP (100 atoms): 885 s on 16 vCPUs (AMD EPYC)."]}